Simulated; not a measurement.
{"formula": "LaGeSe3", "space_group": "P2_1/c", "property": "band gap", "method": {"name": "HSE06, without phonons or spin–orbit coupling, but for the values that name the coupling", "program": "dft", "known_error": "In our tests on 150 semiconductors to which it gave 1 to 4 eV, HSE06 missed the measured gap by 0.3 eV on average, and was up to about 1 eV too narrow in ionic ones."}, "notes": ["Coordinates of k are in the reciprocal axes of the conventional cell."], "structure": {"cell": {"a": 6.953, "b": 7.958, "c": 11.626, "beta": 124.33}, "sites": [["La", "4e", 0.2106, 0.1239, 0.2512], ["Ge", "4e", 0.1472, 0.6011, 0.0694], ["Se", "4e", 0.0839, 0.1787, 0.9351], ["Se", "4e", 0.2955, 0.6917, 0.9415], ["Se", "4e", 0.4214, 0.0245, 0.7826]], "relaxed_in": "r²SCAN+rVV10", "starting_structure": "a calculated one from the Alexandria database"}, "values": {"band_gap_eV": 2.26, "gap_type": "indirect", "valence_top_at": "Γ", "conduction_bottom_at": "zone-boundary point k = (0.5, 0, 0)", "least_direct_gap_eV": 2.51, "least_direct_gap_at": "Γ", "band_gap_with_spin_orbit_eV": 2.26}, "ground_state": {"method": "r²SCAN+rVV10", "program": "dft", "energy_above_hull_meV_per_atom": 2, "band_gap_eV": 1.78, "magnetic_order": "none"}, "notes_on_the_results": {"notes": ["Spin–orbit coupling doesn't change the gap in r²SCAN on this structure, and so is taken not to change HSE06's."]}, "run_times": {"this_property": ["HSE06 single point with band energies (20 atoms, 24 k-points, bands at 4 k-points): 31 s on 32 vCPUs (AMD EPYC).", "r²SCAN single point (20 atoms, 24 k-points): 17 s on 4 vCPUs (AMD EPYC).", "r²SCAN single point (20 atoms, 72 k-points): 13 s on 16 vCPUs (AMD EPYC).", "r²SCAN single point with band energies, 2 runs (20 atoms, 24 k-points): 11 s (bands at 27 k-points) and 23 s (bands at 70 k-points) on 16 vCPUs (AMD EPYC).", "r²SCAN+SOC single point with band energies (20 atoms, 24 k-points, with a search for the band edges over many further k-points): 34 s on 16 vCPUs (AMD EPYC).", "Together these used 39 vCPU-minutes.", "Of these, the runs added for a study of the band edges with spin–orbit coupling (methods run: r²SCAN, r²SCAN+SOC) used 23 vCPU-minutes.", "A calculation may also rest on runs that weren't added for it."]}}